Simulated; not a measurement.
{"material": "amorphous SiO₂/largely crystalline HfO₂ with an oxide layer of 50% Mg and 50% Sr", "family": "dipole layers between amorphous silica and largely crystalline hafnia", "design": {"dopant": "Mg", "codopant": "Sr", "share": 50}, "added_cations_1e14_per_cm2": {"Mg": 3.63, "Sr": 3.63}, "method": "Learned potentials made this structure. NEP89 quenched the two films, and PET-MAD relaxed them, and then, with every mass set to 25 u, melted the middle of the stack at 5000 K, held it at 3200 K for 4.5 ps, cooled it to 1400 K in 9 ps and then to 100 K, and relaxed it. r²SCAN at 500 eV (PAW, Γ point, dipole correction) then relaxed it for up to 12 steps, towards 0.12 eV/Å. Atoms tagged 0 stayed where the potentials put them, and those tagged 2 moved as one body. The undoped stacks' and crystalline oxides' values were calculated beforehand in the DFT code, with the same PAW files. A threshold shift is the vacuum step of a blank, which is the same stack with a layer of HfO₂, less this stack's.", "check_against_measurements": "This method missed its check: for six elements, differences between mean shifts were 0.32 V off, where 0.25 was allowed and predicting no change gives 0.44. That supports a large change's direction, and not its size. The other quantities are unchecked. Measured with Sr alone, in other stacks: the most negative of five caps of unknown dose (Kirsch et al., Applied Physics Letters, 2008), whose shifts were 0.25 to 0.6 V in size (Sivasubramani et al., VLSI Symposium 2007).", "limits": "There is no silicon channel, gate metal or fixed charge, and the layer was put at the interface by hand. The potentials have no explicit long-range electrostatics. PET-MAD's energies favour large dipoles more than r²SCAN's do, so it probably exaggerates differences between layers. The slab's free faces can set its gap. The melt's height is fixed by an assumed volume for each oxide, which the added thickness mostly repeats.", "note": "This is one small glass. Its step scatters from glass to glass by 0.6 to 1.2 V, depending on the layer, so only the mean of many is a prediction. A state's shares are as the DFT code divides it among the atoms, and another division would give other shares.", "zero_of_the_shifts": "The blank only adds HfO₂ to HfO₂, which should shift nothing, yet its vacuum step lies 0.26 ± 0.05 V from that of the stack with no layer, for an unknown cause. So the zero of these shifts is unsure by about that much, and those from the blank were mostly more negative than the measured ones.", "threshold_shift_of_all_cells_V": {"mean": -0.717, "standard_error": 0.08, "cells": 128, "mean_from_the_stack_with_no_layer": -0.452}, "r2SCAN": {"vacuum_step_hafnia_less_silica_eV": -0.743, "slab_gap_eV": 4.3, "highest_filled_state_shares": {"O": 0.94, "Si": 0.02, "Hf": 0.03, "Sr": 0.01, "Mg": 0.0}, "lowest_empty_state_shares": {"O": 0.39, "Si": 0.0, "Hf": 0.61, "Sr": 0.0, "Mg": 0.0}, "threshold_shift_V": -0.782, "largest_force_left_eV_per_angstrom": 0.849, "dopants": {"Mg": {"effective_coordination_number": 4.76, "oxygen_bond_angstrom": 2.074, "share_of_its_oxygens_on_Si": 0.61, "share_of_its_oxygens_on_Hf": 0.56}, "Sr": {"effective_coordination_number": 6.07, "oxygen_bond_angstrom": 2.589, "share_of_its_oxygens_on_Si": 0.56, "share_of_its_oxygens_on_Hf": 0.6}}, "Si_O_Si_bridges": 40, "oxygens_on_one_Si": 16, "O_O_bonds": 0}, "structure_from_the_learned_potentials": {"cell_angstrom": [10.5, 10.5, 28.0], "elements": "O Si Si O O O Si O O O O Si O Si Si O Si Si O O O Si Si O O O O O O O O O Si O O O Si Si O O O Si O O O O Si O Si O Si O O O O Si O O Si Si O O Si Si O O Si O Si O O O Hf O O Hf O O Hf O O O Hf Hf Hf O O Hf O O Hf O O Hf O O O Hf O O O O O O Hf Hf O O O O O O O O O O O Hf Hf O O O O O O Hf Hf O O Hf O O Hf Hf Hf O O O O Hf O Hf Hf Hf O O Sr Sr O Mg O O O Sr Mg O O Mg Sr Mg", "tags": "1101111001111010111110111011011110010100000000110000011001111100100100001221221122211221221112221111111221112112122212211121221222112222211112211111111111111111", "positions_angstrom": [[1.469, 2.552, 9.512], [1.682, 7.923, 9.167], [0.545, 3.571, 8.668], [0.356, 2.532, 11.951], [10.499, 4.66, 9.781], [7.976, 2.699, 11.544], [2.492, 4.946, 15.858], [4.433, 6.752, 5.081], [5.133, 9.379, 5.577], [3.514, 9.352, 12.431], [4.793, 5.403, 9.327], [10.023, 6.132, 10.271], [9.77, 8.469, 16.268], [8.955, 9.348, 6.717], [4.089, 0.297, 11.874], [5.259, 4.156, 5.137], [9.64, 6.834, 13.425], [0.504, 8.821, 15.261], [2.54, 6.68, 12.158], [5.565, 2.257, 10.036], [0.396, 10.397, 14.863], [8.358, 6.497, 7.971], [3.302, 7.977, 11.562], [2.768, 1.322, 11.585], [3.886, 5.721, 15.56], [4.256, 7.725, 7.518], [8.576, 6.415, 9.59], [10.066, 6.213, 11.888], [6.817, 6.023, 7.895], [4.717, 7.287, 11.171], [8.202, 7.484, 13.462], [9.238, 0.798, 17.249], [5.768, 0.771, 9.313], [9.848, 2.943, 7.694], [9.446, 10.3, 7.931], [4.949, 0.854, 13.098], [4.066, 5.213, 5.515], [1.818, 2.592, 11.123], [5.896, 3.523, 7.547], [5.955, 1.586, 5.622], [10.474, 4.151, 5.404], [6.244, 3.152, 6.001], [1.408, 8.662, 7.754], [2.59, 8.597, 5.514], [10.284, 9.016, 5.792], [8.441, 7.936, 7.291], [6.549, 3.25, 10.949], [8.488, 9.108, 10.221], [6.064, 0.06, 6.235], [7.864, 3.404, 5.815], [1.165, 8.214, 6.221], [2.559, 4.74, 5.067], [1.379, 4.453, 7.57], [9.663, 1.0, 10.318], [2.41, 3.631, 16.902], [1.242, 4.994, 6.019], [0.971, 6.608, 6.05], [2.483, 6.501, 9.035], [9.358, 1.804, 11.684], [8.774, 10.434, 9.443], [7.36, 0.718, 9.248], [7.089, 4.271, 9.79], [9.262, 3.897, 6.479], [3.867, 6.323, 8.308], [2.516, 8.706, 10.27], [5.434, 0.229, 7.735], [4.122, 8.143, 5.92], [0.286, 7.411, 9.708], [6.134, 4.733, 8.608], [9.126, 5.378, 7.121], [7.634, 10.082, 6.078], [3.843, 5.244, 7.114], [3.983, 2.218, 17.559], [5.6, 7.552, 21.116], [5.599, 10.275, 20.923], [0.308, 2.189, 17.593], [9.1, 7.551, 21.115], [7.352, 5.065, 22.877], [8.918, 4.449, 15.65], [7.284, 5.339, 15.352], [9.102, 10.275, 20.923], [0.349, 2.625, 22.927], [9.1, 3.772, 22.504], [9.247, 4.944, 18.841], [7.262, 1.846, 17.227], [3.849, 5.066, 22.878], [9.098, 2.301, 21.115], [3.863, 7.654, 16.548], [3.849, 7.874, 22.93], [7.349, 2.624, 22.933], [9.131, 9.979, 18.798], [1.874, 6.006, 17.016], [9.452, 5.828, 17.08], [9.101, 9.022, 22.506], [0.35, 7.874, 22.929], [0.351, 10.316, 22.88], [0.522, 3.687, 18.884], [2.183, 4.924, 18.822], [3.786, 8.971, 18.294], [5.507, 0.712, 17.367], [7.384, 5.751, 19.253], [7.33, 0.245, 15.593], [0.312, 0.934, 19.297], [0.349, 5.066, 22.878], [2.1, 3.772, 22.504], [9.092, 0.962, 14.961], [3.749, 6.222, 19.326], [5.889, 3.374, 17.55], [7.35, 10.314, 22.88], [3.848, 3.749, 18.945], [4.97, 8.836, 15.561], [9.102, 5.025, 20.92], [2.069, 1.074, 17.368], [2.101, 10.274, 20.923], [5.6, 5.026, 20.921], [5.6, 2.301, 21.117], [7.38, 0.972, 19.219], [5.6, 3.772, 22.504], [7.349, 6.437, 21.404], [9.92, 5.409, 14.177], [8.761, 3.321, 17.718], [0.387, 6.208, 19.293], [2.1, 2.3, 21.115], [0.416, 8.96, 18.689], [3.85, 2.625, 22.93], [3.85, 1.185, 21.406], [5.483, 5.18, 18.695], [7.35, 7.874, 22.931], [2.099, 5.026, 20.921], [2.1, 9.022, 22.505], [7.814, 2.674, 15.353], [3.847, 0.886, 19.299], [0.349, 6.436, 21.403], [5.601, 9.022, 22.506], [0.348, 1.186, 21.404], [2.099, 7.552, 21.113], [3.85, 10.316, 22.881], [7.381, 8.986, 18.477], [0.336, 7.847, 13.922], [2.104, 10.115, 18.795], [5.445, 6.713, 17.443], [7.349, 1.186, 21.406], [3.849, 6.437, 21.403], [5.614, 9.918, 18.844], [4.924, 10.415, 10.449], [10.402, 2.544, 15.615], [2.067, 1.825, 14.44], [5.6, 3.896, 14.524], [2.474, 3.99, 11.59], [4.055, 5.303, 11.344], [1.9, 8.482, 16.073], [5.626, 4.085, 11.982], [9.066, 0.96, 13.013], [7.362, 7.734, 15.983], [1.389, 5.243, 12.817], [4.252, 2.015, 15.567], [1.94, 4.392, 14.475], [0.348, 7.289, 17.502], [7.009, 7.896, 11.417], [5.35, 0.26, 15.004]]}, "structure_after_r2SCAN": {"cell_angstrom": [10.5, 10.5, 28.0], "elements": "O Si Si O O O Si O O O O Si O Si Si O Si Si O O O Si Si O O O O O O O O O Si O O O Si Si O O O Si O O O O Si O Si O Si O O O O Si O O Si Si O O Si Si O O Si O Si O O O Hf O O Hf O O Hf O O O Hf Hf Hf O O Hf O O Hf O O Hf O O O Hf O O O O O O Hf Hf O O O O O O O O O O O Hf Hf O O O O O O Hf Hf O O Hf O O Hf Hf Hf O O O O Hf O Hf Hf Hf O O Sr Sr O Mg O O O Sr Mg O O Mg Sr Mg", "tags": "1101111001111010111110111011011110010100000000110000011001111100100100001221221122211221221112221111111221112112122212211121221222112222211112211111111111111111", "positions_angstrom": [[1.482, 2.52, 9.456], [1.615, 7.882, 9.16], [0.545, 3.571, 8.668], [0.337, 2.401, 11.857], [10.392, 4.542, 9.803], [8.016, 2.835, 11.696], [2.029, 4.376, 15.498], [4.433, 6.752, 5.081], [5.133, 9.379, 5.577], [3.458, 9.368, 12.462], [4.802, 5.398, 9.318], [9.947, 6.044, 10.214], [9.258, 8.017, 16.303], [8.955, 9.348, 6.717], [4.021, 0.278, 11.787], [5.259, 4.156, 5.137], [9.331, 6.386, 13.296], [0.039, 8.321, 15.304], [2.633, 6.651, 12.243], [5.986, 1.99, 9.962], [-0.125, 9.77, 14.636], [8.358, 6.497, 7.971], [3.271, 7.979, 11.576], [2.716, 1.307, 11.575], [3.435, 5.094, 15.149], [4.256, 7.725, 7.518], [8.483, 6.423, 9.618], [10.155, 6.155, 11.816], [6.817, 6.023, 7.895], [4.698, 7.403, 11.06], [8.01, 7.258, 13.192], [8.692, 0.141, 16.834], [5.791, 0.505, 9.329], [9.848, 2.943, 7.694], [9.446, 10.3, 7.931], [5.032, 0.803, 12.87], [4.066, 5.213, 5.515], [1.805, 2.58, 11.062], [5.896, 3.523, 7.547], [5.955, 1.586, 5.622], [10.474, 4.151, 5.404], [6.244, 3.152, 6.001], [1.408, 8.662, 7.754], [2.59, 8.597, 5.514], [10.284, 9.016, 5.792], [8.441, 7.936, 7.291], [6.613, 3.188, 10.918], [9.221, 9.033, 10.417], [6.064, 0.06, 6.235], [7.864, 3.404, 5.815], [1.165, 8.214, 6.221], [2.559, 4.74, 5.067], [1.379, 4.453, 7.57], [9.356, 1.24, 10.068], [1.987, 3.046, 16.491], [1.242, 4.994, 6.019], [0.971, 6.608, 6.05], [2.541, 6.531, 9.099], [9.299, 1.806, 11.584], [8.913, 10.259, 9.495], [7.203, -0.29, 9.498], [7.097, 4.237, 9.77], [9.262, 3.897, 6.479], [3.867, 6.323, 8.308], [2.243, 8.649, 10.413], [5.434, 0.229, 7.735], [4.122, 8.143, 5.92], [0.238, 7.119, 9.362], [6.134, 4.733, 8.608], [9.126, 5.378, 7.121], [7.634, 10.082, 6.078], [3.843, 5.244, 7.114], [3.462, 1.484, 17.169], [5.127, 6.765, 20.702], [5.126, 9.488, 20.508], [-0.231, 1.476, 17.243], [8.626, 6.764, 20.7], [6.878, 4.278, 22.463], [8.385, 3.829, 15.261], [6.736, 4.692, 15.047], [8.629, 9.488, 20.508], [-0.124, 1.838, 22.513], [8.626, 2.985, 22.09], [8.762, 4.237, 18.444], [6.766, 1.161, 16.893], [3.376, 4.279, 22.463], [8.624, 1.514, 20.7], [3.476, 6.914, 16.325], [3.376, 7.087, 22.515], [6.876, 1.837, 22.518], [8.705, 9.179, 18.312], [1.473, 5.451, 16.662], [9.014, 5.171, 16.691], [8.628, 8.234, 22.092], [-0.123, 7.087, 22.514], [-0.123, 9.529, 22.465], [0.041, 2.969, 18.486], [1.722, 4.186, 18.43], [3.389, 8.208, 18.019], [5.027, 0.021, 16.91], [6.908, 5.019, 18.854], [6.875, -0.511, 15.074], [-0.208, 0.155, 18.848], [-0.125, 4.279, 22.463], [1.627, 2.984, 22.089], [8.577, 0.364, 14.592], [3.284, 5.472, 18.883], [5.379, 2.676, 17.144], [6.876, 9.527, 22.465], [3.351, 2.98, 18.584], [4.478, 8.149, 15.283], [8.628, 4.238, 20.505], [1.557, 0.447, 16.99], [1.627, 9.487, 20.508], [5.127, 4.239, 20.507], [5.127, 1.514, 20.702], [6.844, 0.256, 18.81], [5.127, 2.985, 22.09], [6.876, 5.65, 20.989], [9.206, 4.842, 13.771], [8.224, 2.631, 17.396], [-0.064, 5.437, 18.909], [1.627, 1.513, 20.7], [-0.043, 8.168, 18.576], [3.377, 1.838, 22.516], [3.376, 0.398, 20.991], [5.021, 4.412, 18.311], [6.877, 7.086, 22.517], [1.626, 4.238, 20.506], [1.627, 8.234, 22.09], [7.309, 2.0, 15.018], [3.362, 0.134, 18.859], [-0.124, 5.649, 20.989], [5.127, 8.235, 22.092], [-0.125, 0.399, 20.99], [1.626, 6.765, 20.698], [3.376, 9.528, 22.466], [6.89, 8.267, 18.064], [0.058, 7.089, 14.186], [1.627, 9.323, 18.301], [5.045, 5.993, 17.081], [6.876, 0.399, 20.991], [3.376, 5.65, 20.989], [5.163, 9.228, 18.441], [4.657, 10.37, 10.313], [9.884, 1.954, 15.297], [1.456, 1.301, 14.105], [5.113, 3.136, 14.181], [2.466, 3.991, 11.459], [4.108, 5.329, 11.319], [1.372, 8.141, 16.269], [5.492, 3.905, 11.822], [9.011, 0.685, 12.699], [6.866, 7.108, 15.636], [1.393, 5.217, 12.631], [3.643, 1.278, 15.168], [1.309, 3.985, 14.146], [-0.102, 6.59, 17.293], [7.069, 8.275, 11.205], [4.867, -0.39, 14.699]]}, "run_times": ["melt and quench of 2 cells with the learned potential PET-MAD, 64 runs (160 atoms): 1,977 to 6,755 s each on 4 vCPUs (AMD EPYC, Intel Xeon).", "r²SCAN relaxation, 128 runs (160 atoms): 87 to 1,146 s each on 16 vCPUs (AMD EPYC, Intel Xeon).", "HSE06 single point, 4 runs (160 atoms): 406 to 487 s each on 16 vCPUs (AMD EPYC)."]}